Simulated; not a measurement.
{"formula": "Ba2SmSbO6", "space_group": "Fm-3m", "property": "refractive index and optical absorption", "method": {"name": "r²SCAN by independent particles, moved to HSE06's gap, without excitons, local fields, phonons or spin–orbit coupling", "program": "our DFT code"}, "notes": ["If p, d or f levels of Sb form a band edge, spin–orbit coupling mixes them, which can brighten a weak or forbidden transition, though not one that parity forbids. The 4f electrons of Sm are held in the core, so every transition from or to them is missing, and the real crystal can absorb light below these onsets.", "The remaining notes are on the crystal's structure and ground state.", "Sm is calculated as trivalent, with its 4f electrons held in the core, so their moment and levels are left out. Its PAW file is pslibrary's, regenerated with an added f projector that was set by agreement with VASP.", "Sm's empty 4f level may really lie below the conduction band, and narrow the gap.", "The gap in r²SCAN is usually too narrow, unless a real 4f level lies inside it.", "The ground state's values with spin–orbit coupling are our DFT code's without it, plus the changes that VASP finds in r²SCAN, since our DFT code can't add it with our PAW files that hold 4f electrons in the core."], "structure": {"cell": {"a": 8.537}, "sites": [["Ba", "8c", 0.25, 0.25, 0.25], ["Sm", "4a", 0, 0, 0], ["Sb", "4b", 0.5, 0.5, 0.5], ["O", "24e", 0.267, 0, 0]], "relaxed_in": "r²SCAN", "starting_structure": "a measured one from the Crystallography Open Database"}, "values": {"refractive_index_at_long_wavelengths": 1.94, "electronic_permittivity": 3.76, "refractive_index_at_589_nm": 1.97, "abbe_number": 44, "onset_of_direct_absorption_at_1_per_μm_eV": 6.29, "onset_above_band_gap_eV": 0.58, "onset_of_direct_absorption_at_10_per_μm_eV": 6.69, "direct_absorption_at_589_nm_per_μm": 0, "efficiency_of_an_ideal_solar_cell_0.5_μm_thick_by_direct_absorption_percent": 0.0}, "ground_state": {"method": "r²SCAN", "program": "our DFT code", "energy_above_hull_meV_per_atom": 0, "magnetic_order_without_4f_moments": "none"}, "notes_on_the_results": {"notes": ["Every transition is moved up by 0.93 eV, which makes the least direct gap 5.71 eV, as in HSE06. That is also its band gap.", "The transition across r²SCAN's least direct gap, at Γ, is forbidden or nearly so: its Kane energy 2|p|²/m is under 0.01 eV. The first transition at that point whose mean Kane energy is 1 eV or more lies 0.57 eV higher.", "Direct absorption that is under 1 per μm, but can still matter in a thick piece, begins at the least direct gap of 5.71 eV.", "Up to 13 eV, the mean ε₂, smoothed, has peaks of 7.7 at 7.6 eV and 4.4 at 9.9 eV.", "The onsets share the error of HSE06's gap. In our tests on crystals other than halides to which it gave 4 to 6 eV, HSE06 missed 14 measured band gaps by 0.4 eV on average, nearly always too narrow, and 28 edges of absorption by as much, either way."], "on_the_method": {"known_error": "We have no test with 4f electrons held in the core, and in our tests on 54 other crystals with direct gaps over 1.2 eV, it missed the refractive index measured below the gap by 3% on average."}}, "run_times": {"this_property": ["Our DFT code, HSE06 single point with band energies (10 atoms, 3×3×3 k-mesh, bands at 4 k-points): 11 s on 16 vCPUs (AMD EPYC 9R45).", "Our DFT code, r²SCAN single point with independent-particle optics, 2 runs (10 atoms, 5×5×5 k-mesh): 6 s (1 k-point for the optics, 36 empty bands) and 1.9 min (48 empty bands) on 4 vCPUs (AMD EPYC).", "Together these used 11 vCPU-minutes."]}}